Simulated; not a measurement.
{"formula": "Mg2TeSe", "space_group": "Cm", "property": "point defect", "of": {"defect": "interstitial H"}, "method": {"name": "HSE06 supercell at one k-point, with the atoms held where r²SCAN+rVV10 left them after a search in PBEsol, and corrected for its size", "program": "VASP 6.6.1, with our DFT code for the band gap and the permittivities, and pydefect 0.10.1 for the correction", "known_error": "Hydrogen's levels were 0.09 eV from measured ones on average in eight semiconductors, though in wide gaps it came out deep where a shallow state is also seen."}, "notes": ["Charges from +1 to −1 were calculated, in a supercell of 48 atoms whose images lie 11.5 Å apart. There, at one mean-value k-point, away from Γ, VASP relaxed twelve defect structures with PBEsol, and then, with r²SCAN+rVV10, the best at each charge that the defect held. A relaxation stops, often at its first step in the second functional, once it is predicted to gain under 4 meV more in the first or 8 meV in the second, and that gain is counted. One that runs out of steps may have up to 50 meV left. The size correction (after Kumagai and Oba) uses a static permittivity of 7.0 to 7.1 by axis.", "Only its likeliest places were calculated, so a lower one may have been missed. Only the nearest neighbours are listed, so longer bonds may be left out.", "The remaining notes are on the crystal's structure and ground state.", "The gap in r²SCAN+rVV10 is typically 20 to 30% too narrow, by our tests.", "With spin–orbit coupling a gap in r²SCAN+rVV10 is usually too narrow, so it needn't be nearer the real one than the gap without."], "caution": "Some of these results are doubtful; see the notes after them.", "structure": {"cell": {"a": 14.476, "b": 4.377, "c": 7.567, "beta": 100.3}, "sites": [["Mg", "2a", 0, 0, 0], ["Mg", "2a", 0.2345, 0, 0.7426], ["Mg", "2a", 0.4795, 0, 0.4596], ["Mg", "2a", 0.7451, 0, 0.2121], ["Te", "2a", 0.4294, 0, 0.7971], ["Te", "2a", 0.6741, 0, 0.5307], ["Se", "2a", 0.1814, 0, 0.0488], ["Se", "2a", 0.9257, 0, 0.2862]], "relaxed_in": "r²SCAN+rVV10", "starting_structure": "a calculated one from the Alexandria database"}, "values": {"host_band_gap_eV": 3.01, "stable_charges": [1, -1], "transition_levels": [{"charges": "+1/-1", "above_valence_band_eV": 1.32, "below_conduction_band_eV": 1.69}]}, "ground_state": {"method": "r²SCAN+rVV10", "program": "our DFT code", "energy_above_hull_meV_per_atom": 26, "magnetic_order": "none"}, "notes_on_the_results": {"notes": ["VASP then ran HSE06 on four of the defect's structures and on the perfect cell, with the atoms held. Those are the states that were stable in r²SCAN or might become so, and the hybrid hasn't tested any other charge. The valence-band top is the perfect cell's highest level, moved by r²SCAN's step from its k-point to the true top, and the gap of 3.0 eV is HSE06's by our DFT code. These values leave out spin–orbit coupling, which narrows the ground state's gap by 0.10 eV.", "As the Fermi level rises through the gap, the defect's charge goes from +1 to −1. (+1/−1) lies 1.32 eV above the valence-band top and 1.69 eV below the conduction-band bottom. It takes more than one electron at once (negative U), and there the charge 0 lies 0.64 eV higher.", "Counting from the valence-band top, the study from r²SCAN+rVV10's energies, in the same gap, has (+1/−1) at 1.27 eV.", "At a charge of +1, it has 1 Te at 1.76 Å and 1 Mg at 2.10 Å. At a charge of −1, it has 3 Mg at 2.06 Å.", "HSE06 often makes so wide a gap too narrow, by a few tenths of an eV or, in the widest, by over 2 eV, so levels may lie further from one edge or both than is given, and one just inside the true gap may be missed.", "Another form of this crystal is 3 meV per atom lower, so this one may be unstable to a distortion that this supercell can't hold."]}, "run_times": {"this_property": ["Our DFT code, r²SCAN single point, 2 runs (8 atoms): 9 s (48 k-points) and 21 s (160 k-points) on 4 vCPUs (AMD EPYC).", "Our DFT code, r²SCAN single point with band energies, 3 runs (8 atoms, 48 k-points): from 12 s (bands at 16 k-points) to 26 s (bands at 97 k-points) on 4 vCPUs (AMD EPYC), summing to 50 s.", "Our DFT code, HSE06 single point with band energies (8 atoms, 48 k-points, bands at 1 k-point): 46 s on 16 vCPUs (AMD EPYC).", "Our DFT code, r²SCAN single point with band energies (8 atoms, 80 k-points, bands at 4 k-points): 24 s on 4 vCPUs (Intel Xeon).", "Our DFT code, r²SCAN DFPT Γ-point phonons, permittivity and Born charges with their ground state (8 atoms, 72 k-points, further k-points of its own for the field's response): 55 s on 16 vCPUs (Intel Xeon).", "pydefect, finite-size charge corrections, 22 runs: 1 to 3 s each on 4 vCPUs (AMD EPYC), summing to 42 s.", "Its runs, timed or not, include those on the perfect crystal, and the semilocal search for the defect's structures."]}}